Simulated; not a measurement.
{"formula": "K2PbGeBr6", "space_group": "R3", "property": "spin–orbit splittings at the band edges", "method": {"name": "r²SCAN with spin–orbit coupling", "program": "dft", "known_error": "In our tests on 11 semiconductors with no atom heavier than tellurium, r²SCAN's split-off energies were typically 5% under the measured ones (in Carrier and Wei, arXiv:cond-mat/0403409), while its gaps are usually too narrow, and its spin splittings have had only one test against measurement (Sakano et al., arXiv:1205.3005)."}, "notes": ["The bands, and so the gap, were made self-consistent with spin–orbit coupling, with no atom moved.", "Coordinates of k are in the reciprocal axes of the conventional cell.", "The remaining notes are on the crystal's structure and ground state.", "Without spin–orbit coupling, the gap in r²SCAN+rVV10 of a halide of Tl or Pb is typically about 10% too narrow.", "With spin–orbit coupling a gap in r²SCAN+rVV10 is usually too narrow, so it needn't be nearer the real one than the gap without."], "caution": "Some of these results are doubtful; see the notes after them.", "values": {"r²SCAN_gap_without_the_coupling_eV": 2.05, "r²SCAN_gap_with_the_coupling_eV": 1.34, "valence_top_at": "near k = (0.01, 0, 0.01)", "conduction_bottom_at": "near k = (0.02, 0.02, 0)", "valence_spin_splitting_meV": 7, "valence_spin_splitting_coefficient_α_eV_Å": 0.36, "conduction_split_off_energy_eV": 0.95, "conduction_spin_splitting_meV": 66, "conduction_spin_splitting_coefficient_α_eV_Å": 1.0}, "structure": {"cell": {"a": 7.859, "c": 19.363}, "sites": [["K", "3a", 0, 0, 0], ["K", "3a", 0, 0, 0.4979], ["Pb", "3a", 0, 0, 0.2185], ["Ge", "3a", 0, 0, 0.7166], ["Br", "9b", 0.0035, 0.4055, 0.4594], ["Br", "9b", 0.0811, 0.7227, 0.2974]], "relaxed_in": "r²SCAN+rVV10", "starting_structure": "a calculated one from the Alexandria database"}, "ground_state": {"method": "r²SCAN+rVV10", "program": "dft", "energy_above_hull_meV_per_atom": 51, "magnetic_order": "none"}, "notes_on_the_results": {"notes": ["r²SCAN's gap with the coupling, 1.34 eV, is well under HSE06's, 2.38, which can make the spin splittings many times too large.", "Without the coupling, the conduction edge at Γ has three levels within 158 meV. With it, the second pair of levels there lies 919 meV higher than the first, and the third 1.00 eV higher. That fits one threefold level which the crystal field has split, with a split-off energy of 954 meV, though the levels' orbitals weren't examined.", "Without the coupling, the valence edge isn't a threefold level that lies clear of the other bands, so it gets no split-off energy.", "Spins at the valence edge: the band's two branches lie 6.9 meV apart. The edge lies 0.010 Å⁻¹ from Γ, where time reversal makes them meet, and 1.8 meV higher than the band there. Near Γ they part by 2αk, with a linear coefficient α of 0.36 eV Å across [0 0 1] and next to nothing along it. The spins circle round the point at right angles to k, in Rashba's pattern. Their component along any one axis makes up at most 50% of their squared length, with each direction of k weighted by its splitting squared. Rashba's pattern makes up 92% of the spins' squared length, with the same weights.", "Spins at the conduction edge: the band's two branches lie 66 meV apart. The edge lies 0.033 Å⁻¹ from Γ, where time reversal makes them meet, and 18 meV lower than the band there. Near Γ they part by 2αk, with a linear coefficient α of 1.02 eV Å across [0 0 1] and 0.10 along it. The spins mix Rashba's pattern with a radial one. Their component along any one axis makes up at most 49% of their squared length, with each direction of k weighted by its splitting squared. Rashba's pattern makes up 79% of the spins' squared length, with the same weights."]}, "run_times": {"this_property": ["r²SCAN single point, 2 runs (10 atoms): 6 s (3×3×3 k-mesh) and 15 s (5×5×5 k-mesh) on 4 vCPUs (Intel Xeon).", "r²SCAN single point with band energies, 2 runs (10 atoms, 3×3×3 k-mesh): 8 s (bands at 3 k-points) and 18 s (bands at 46 k-points) on 4 vCPUs (Intel Xeon).", "r²SCAN+SOC single point with band energies (10 atoms, 3×3×3 k-mesh, with a search for the band edges over many further k-points): 28 s on 16 vCPUs (Intel Xeon).", "Together these used 11 vCPU-minutes."]}}